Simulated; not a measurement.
{"formula": "AgWSbO6", "space_group": "P-31c", "property": "dielectric response", "method": {"name": "r²SCAN perturbation theory, at 0 K", "program": "dft", "known_error": "In our tests against measurements, in r²SCAN, electronic permittivities over 5, in transition metals' compounds, were typically 16% too high (12 crystals), and static ones under 20 in those compounds were 13% off (10, mostly measured at room temperature)."}, "notes": ["In our tests on crystals that have gaps under 1.5 eV and no Pb or Bi, the electronic permittivity was up to 40% off.", "The indices and the reflectance, at normal incidence, hold well below the gap and above the vibrations, and the polarisability is by Clausius and Mossotti's relation. A single permittivity is a mean over directions, and the single index and the reflectance follow from the mean electronic permittivity. The principal indices are listed lowest first, and the birefringence is their spread.", "Tensors have x along a and y in the plane of a and b, and a Born tensor is that of the atom at its site's listed position, with a row for each direction of the field.", "The listed frequencies are harmonic, at Γ and transverse, with each degenerate set given once. Stability away from Γ wasn't calculated.", "The values leave out spin–orbit coupling.", "The remaining notes are on the crystal's structure and ground state.", "r²SCAN puts Cu's and Ag's filled d levels too high, so such a compound's gap is typically 0.8 to 1.5 eV too narrow, and can close."], "caution": "Some of these results are doubtful; see the notes after them.", "values": {"static_permittivity": 19.6, "electronic_permittivity": 5.11, "ionic_permittivity": 14.5, "refractive_index": 2.26, "principal_refractive_indices": [2.031, 2.368, 2.368], "birefringence": 0.337, "reflectance_below_the_gap": 0.15, "electronic_polarisability_Å3_per_formula_unit": 16.8, "static_permittivity_tensor": [[18.1, 0, 0], [0, 18.1, 0], [0, 0, 22.6]], "electronic_permittivity_tensor": [[5.61, 0, 0], [0, 5.61, 0], [0, 0, 4.12]], "born_charges_e": [{"site": "Ag", "mean": 1.42, "tensor": [[1.4, 0, 0], [0, 1.4, 0], [0, 0, 1.46]]}, {"site": "W", "mean": 6.95, "tensor": [[7.94, 0, 0], [0, 7.94, 0], [0, 0, 4.97]]}, {"site": "Sb", "mean": 4.67, "tensor": [[5.94, 0, 0], [0, 5.94, 0], [0, 0, 2.12]]}, {"site": "O", "mean": -2.17, "tensor": [[-2.62, -1.06, -0.27], [-1.36, -2.47, -0.62], [-0.28, -0.69, -1.43]]}], "infrared_active_frequencies_cm-1": [37, 71, 83, 87, 170, 238, 261, 297, 472, 501, 542, 558, 581, 655], "permittivity_that_each_adds": [5.42, 0.05, 1.02, 0.29, 0.04, 0.01, 1.59, 2.97, 2.06, 0.32, 0.17, 0.29, 0.28, 0.0], "other_optical_frequencies_cm-1": [29, 51, 73, 91, 191, 255, 262, 276, 291, 302, 475, 489, 551, 556, 635, 638, 649, 663, 767, 769], "highest_polar_longitudinal_frequency_cm-1": 688}, "structure": {"cell": {"a": 5.274, "c": 10.08}, "sites": [["Ag", "2b", 0, 0, 0], ["W", "2c", "1/3", "2/3", 0.25], ["Sb", "2d", "2/3", "1/3", 0.25], ["O", "12i", 0.0087, 0.3894, 0.1432]], "relaxed_in": "r²SCAN", "starting_structure": "a calculated one from the Alexandria database"}, "ground_state": {"method": "r²SCAN", "program": "dft", "energy_above_hull_meV_per_atom": 109, "magnetic_order": "none"}, "notes_on_the_results": {"notes": ["The least direct gap is only 1.03 eV in r²SCAN, whose gaps are usually too narrow, so the electronic permittivity and the figures that grow with it may be too large. In our tests r²SCAN's ε∞ was 7% above measurement in GaAs, but 29% in Cu₂O, whose band edge has d states.", "Of the 14.5 that the ions add to the mean permittivity, 5.42 comes from the vibration at 37 cm⁻¹ (kinetic energy 54% Sb and 28% W), 2.97 from that at 297 cm⁻¹ (62% O and 37% Sb) and 2.06 from that at 472 cm⁻¹ (97% O). The polar vibrations' mean frequency, weighted by what each adds and taken over inverse squares, is 59 cm⁻¹.", "The lowest optical vibration's kinetic energy is 45% W, 30% Sb and 25% O, and the highest one's 100% O.", "The structure's symmetry forbids piezoelectricity."]}, "run_times": {"this_property": ["r²SCAN DFPT Γ-point phonons, permittivity and Born charges with their ground state (18 atoms, 108 k-points, further k-points of its own for the field's response): 2.0 min on 16 vCPUs (Intel Xeon).", "r²SCAN DFPT Γ-point phonons with their ground state (18 atoms, 500 k-points): 3.4 min on 16 vCPUs (Intel Xeon).", "Together these used 86 vCPU-minutes."]}}